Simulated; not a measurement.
{"formula": "LiBaTmTe3", "space_group": "Cmcm", "property": "refractive index and optical absorption", "method": {"name": "r²SCAN+rVV10 by independent particles, moved to HSE06's gap, without excitons, local fields, phonons or spin–orbit coupling", "program": "our DFT code", "known_error": "We have no test with 4f electrons held in the core, and in our tests on 54 other crystals with direct gaps over 1.2 eV, it missed the refractive index measured below the gap by 3% on average."}, "notes": ["If p, d or f levels of Te form a band edge, spin–orbit coupling mixes them, which can brighten a weak or forbidden transition, though not one that parity forbids, and can shrink the spread between polarisations. The 4f electrons of Tm are held in the core, so every transition from or to them is missing, and the real crystal can absorb light below these onsets.", "The onsets share the error of HSE06's gap. In our tests on six semiconductors with 4f electrons in the core, HSE06's gap was narrower than the measured one, mostly an edge of absorption, by 0.35 eV on average and by up to 0.6.", "Coordinates of k are in the reciprocal axes of the conventional cell.", "The remaining notes are on the crystal's structure and ground state.", "Tm is calculated as trivalent, with its 4f electrons held in the core, so their moment and levels are left out. Its PAW file is pslibrary's, regenerated with an added f projector that was set by agreement with VASP.", "Tm's empty 4f level may really lie below the conduction band, and narrow the gap.", "The gap in r²SCAN+rVV10 is typically 20 to 30% too narrow, by our tests.", "With spin–orbit coupling a gap in r²SCAN+rVV10 is usually too narrow, so it needn't be nearer the real one than the gap without.", "The ground state's values with spin–orbit coupling are our DFT code's without it, plus the changes that VASP finds in r²SCAN, since our DFT code can't add it with our PAW files that hold 4f electrons in the core."], "caution": "Some of these results are doubtful; see the notes after them.", "structure": {"cell": {"a": 4.489, "b": 14.808, "c": 11.3}, "sites": [["Li", "4c", 0, 0.4708, 0.25], ["Ba", "4c", 0, 0.7502, 0.25], ["Tm", "4a", 0, 0, 0], ["Te", "4c", 0, 0.0721, 0.25], ["Te", "8f", 0, 0.3644, 0.0541]], "relaxed_in": "r²SCAN+rVV10", "starting_structure": "a calculated one from the Alexandria database"}, "values": {"refractive_index_at_long_wavelengths": 2.64, "electronic_permittivity": 6.95, "refractive_index_at_589_nm": 2.96, "refractive_index_at_589_nm_by_polarisation": {"along a": 3.11, "along b": 2.87, "along c": 2.91}, "birefringence_at_long_wavelengths": 0.081, "birefringence_at_589_nm": 0.25, "abbe_number": null, "onset_of_direct_absorption_at_1_per_μm_eV": 2.19, "onset_above_band_gap_eV": 0.66, "onset_of_direct_absorption_at_10_per_μm_eV": 3.14, "direct_absorption_at_589_nm_per_μm": 0.066, "efficiency_of_an_ideal_solar_cell_0.5_μm_thick_by_direct_absorption_percent": 12.4}, "ground_state": {"method": "r²SCAN+rVV10", "program": "our DFT code", "energy_above_hull_meV_per_atom": 0, "magnetic_order_without_4f_moments": "none"}, "notes_on_the_results": {"notes": ["Every transition is moved up by 0.32 eV, which makes the least direct gap 1.75 eV, as in HSE06. The band gap in HSE06 is 1.53 eV, and without phonons nothing is absorbed between the two.", "The transition across r²SCAN+rVV10's least direct gap, at the zone-boundary point k = (0, 1, 0), is weak: its Kane energy 2|p|²/m is 0.05 eV, as a mean over polarisations (0.00 along a, 0.00 along b and 0.16 along c). The first transition at that point whose mean Kane energy is 1 eV or more lies 1.15 eV higher.", "Direct absorption that is under 1 per μm, but can still matter in a thick piece, begins at the least direct gap of 1.75 eV.", "Some polarisation reaches 1 per μm at 2.15 eV, and at 2.50 eV all of them do, a spread of 0.34 eV. By axis, it is first reached at 2.15 eV along a, 2.37 eV along b and 2.50 eV along c.", "Up to 9 eV, the mean ε₂, smoothed by 0.1 eV, has peaks of 12 at 3.9 eV and 10 at 5.4 eV.", "Light of 589 nm lies above the direct gap, so the index there is the real part of a complex one, which we haven't tested and which can change fast with the wavelength. The mean index rises by 0.2581 from 656 to 486 nm, for an Abbe number of 7.6, which doesn't count, since the crystal absorbs at or near those wavelengths.", "Sunlight (AM1.5G) offers 28.0 mA/cm² above the band gap of 1.53 eV, of which a film 500 nm thick on a mirror, with no reflection at its front, absorbs 11.1 by direct transitions. With only the radiative loss of a perfect absorber with that gap, a film's efficiency would be 12.4%.", "Spin–orbit coupling, which is left out, narrows the least direct gap by an estimated 0.14 eV, and may move the onsets by as much.", "The remaining notes are on the crystal's structure and ground state.", "The ground state's band edges weren't searched for again with spin–orbit coupling, so its gap with that may be too wide."]}, "run_times": {"this_property": ["Our DFT code, HSE06 single point (12 atoms, 48 k-points): 2.9 min on 16 vCPUs (Intel Xeon).", "Our DFT code, r²SCAN+rVV10 single point with independent-particle optics (12 atoms, 81 k-points, 158 bands, k·p interpolation between the k-points): 3.7 min on 4 vCPUs (Intel Xeon).", "Our DFT code, r²SCAN+rVV10 single point with independent-particle optics (12 atoms, 81 k-points, 1 k-point for the optics, 40 empty bands): 83 s on 4 vCPUs (Intel Xeon).", "Together these used 67 vCPU-minutes."]}}